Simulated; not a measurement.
{"formula": "BaGa(BO3)F2", "space_group": "P6_3/m", "property": "point defect", "of": {"defect": "Mg on Ga's site"}, "method": {"name": "r²SCAN supercell at one k-point, searched from several starting structures in PBEsol, relaxed in VASP, given its energies by single points in our DFT code, corrected for its size, and set against HSE06's band edges", "program": "VASP 6.6.1 for the supercells' structures, with our DFT code for their energies, our DFT code for the band edges and the permittivity, and pydefect 0.10.1 for the correction", "known_error": "Twenty-four acceptors' levels were 0.26 eV from measured ones on average, and mostly too deep, and localised holes were up to 0.8 eV too deep; formation energies were 0.5 eV off for Schottky and Frenkel pairs, nearly all in halides, and a like calculation of neutral oxygen vacancies was 0.8 eV off. All those tests but the oxygen vacancies' had VASP's energies for the supercells, and not our DFT code's. The cells weren't relaxed again in our DFT code, which would usually change the energies only slightly. A capture's relaxation and emission peak are more sensitive to that."}, "notes": ["Charges from +1 to −1 were calculated, in a supercell of 64 atoms whose images lie 9.6 Å apart. There, at one mean-value k-point, away from Γ, VASP relaxed six defect structures with PBEsol, and then, with r²SCAN, the best at each charge that the defect held. A relaxation stops, often at its first step in the second functional, once it is predicted to gain under 4 meV more in the first or 8 meV in the second, and that gain is counted. One that runs out of steps may have up to 50 meV left. The size correction (after Kumagai and Oba) uses a static permittivity of 9.4 to 10.1 by axis.", "The remaining notes are on the crystal's structure and ground state.", "The gap in r²SCAN is typically 20 to 30% too narrow, by our tests."], "caution": "Some of these results are doubtful; see the notes after them.", "structure": {"cell": {"a": 4.894, "c": 9.579}, "sites": [["Ba", "2b", 0, 0, 0], ["Ga", "2c", "1/3", "2/3", 0.25], ["B", "2d", "2/3", "1/3", 0.25], ["O", "6h", 0.3753, 0.0652, 0.25], ["F", "4f", "1/3", "2/3", 0.0457]], "relaxed_in": "r²SCAN", "starting_structure": "a measured one from the Crystallography Open Database"}, "values": {"host_band_gap_eV": 7.21, "stable_charges": [0, -1], "further_charges_may_be_stable": true, "transition_levels": [{"charges": "0/-1", "above_valence_band_eV": 2.13, "below_conduction_band_eV": 5.08, "kind": "hole localised at the defect"}], "formation_energy_with_fermi_level_at_valence_band_top_eV": {"0": 1.74, "-1": 3.87}, "formation_energy_with_fermi_level_in_mid_gap_eV": 0.26, "growth_for_these_energies": {"favours_the_defect": "most", "chemical_potentials_from_elements_at_0_K_eV": {"Mg": -5.16, "Ga": -3.6}, "in_equilibrium_with": ["O₂ gas at 1000 K and 1 bar", "solid BaF₂ from the Materials Project", "solid MgGa₂O₄ from OQMD", "solid Ba₃B₆O₁₁F₂ from the Materials Project", "solid Mg₃(BO₃)F₃ from the Materials Project"]}, "unpaired_electrons": {"0": 1, "-1": 0}, "capture_of_a_carrier": {"charge_before": 0, "captures": "electron", "zero_phonon_line_eV": 5.08, "relaxation_energy_eV": 1.51, "mean_phonon_energy_meV": 83, "huang_rhys_factor": 18.3, "classical_barrier_to_nonradiative_capture_eV": 2.1, "emission_peak_if_radiative_eV": 3.57, "emission_width_at_300_K_eV": 0.87}}, "ground_state": {"method": "r²SCAN", "program": "our DFT code", "energy_above_hull_meV_per_atom": 0, "magnetic_order": "none"}, "notes_on_the_results": {"notes": ["Aligned by the mean electrostatic potential, HSE06's valence-band top lies 0.86 eV below r²SCAN's, and its conduction-band bottom 0.37 eV above r²SCAN's, whose gap is 5.98 eV with the supercell's settings. Unless it is said below, a deep level stays put while those edges move, so its depth changes by that edge's shift.", "The formation energies and levels are from single points in our DFT code with r²SCAN, at the same k-point, on the structures that VASP relaxed: the perfect cell's and the defect's at charges of +1, 0 and −1, and also as the trapped hole distorts it. The elements' energies are our DFT code's too, as the chemical potentials are. The structures, the spins, the orbitals that decide which states count and the relaxation that follows a capture are VASP's. So are r²SCAN's own gap and band edges above, and the energy by which the perfect crystal traps a carrier, which therefore compares only roughly with the energies here.", "At the level (0/−1) the hole is localised on a single O (one with 1 B, 2 Ba and 1 Mg neighbours). Its energy is taken from the orbital that it empties, in the distorted cell with that orbital filled, since r²SCAN would spread it out, and moves with the valence-band top from r²SCAN to HSE06. It isn't known whether the defect can turn positive, since no starting structure put a second hole into the first one's distortion.", "At a charge of −1, it has 3 O at 1.96 Å and 2 F at 2.00 Å, where Ga had 3 O at 1.86 Å and 2 F at 1.96 Å. At a charge of 0 the defect has the localised hole. 67% of its orbital is on one O, with 19% on another O nearby. The first O's bond to B, of 1.34 Å, lengthens by 0.03 Å, its bond to Mg, of 1.96 Å, lengthens by 0.15 Å, and its 2 bonds to Ba, of 2.85 Å, lengthen by between 0.10 and 0.25 Å.", "At a charge of 0 the defect can capture an electron from the conduction-band bottom, which frees 5.08 eV. The atoms then move, by 3.2 amu^½ Å in mass-weighted distance, and give 1.51 eV to phonons, so the emission peaks at 3.57 eV. Of that relaxation, 0.54 eV is the correction for the cell's size, mostly for the ions' polarisation beyond it. The motion and its forces are only those within the cell. By the forces that set off that motion, the phonons' mean energy is 83 meV, and so the Huang–Rhys factor is 18. That makes the band 0.83 eV wide at half its height in the cold, and 0.87 eV at 300 K. The two states' parabolas cross 2.1 eV up, which is the classical barrier to capture without light. Any error in HSE06's gap passes into these energies. Stiff modes rule the phonons' mean energy, so the Huang–Rhys factor is a lower bound. The electron is taken from its band's edge, though by this method it first traps itself in this crystal, by 0.61 eV, which would lower the zero-phonon line by as much. In our tests in GaN, this method's emission peaks were 0.15 to 0.9 eV too low.", "By this method a hole also traps itself in the perfect crystal, by 1.03 eV, so no more than the rest of its depth binds it to the defect.", "F₂ and O₂ are taken as no richer than at 1000 K and 1 bar, and all else is at 0 K. With the Fermi level less than 3.34 eV below the conduction-band bottom its energy is below zero, so it would form until it had pushed the Fermi level back.", "Only the nearest neighbours are listed, so longer bonds may be left out. HSE06 often makes so wide a gap too narrow, by a few tenths of an eV or, in the widest, by over 2 eV, so levels may lie further from one edge or both than is given, and one just inside the true gap may be missed. The edges' error also passes into the formation energies of charged states, and of those with a shallow or localised carrier."]}, "run_times": {"this_property": ["Our DFT code, r²SCAN single point, 6 runs: from 12 s (16 atoms, 75 k-points) to 31 s (64 atoms, 1 k-point, spin-polarised) on 4 vCPUs, summing to 2.1 min.", "Our DFT code, HSE06 single point with band energies (16 atoms, 32 k-points, bands at 1 k-point): 29 s on 16 vCPUs (AMD EPYC).", "Our DFT code, r²SCAN single point with band energies, 2 runs (16 atoms, 108 k-points): 13 s (bands at 14 k-points) and 19 s (bands at 4 k-points) on 4 vCPUs (Intel Xeon).", "Our DFT code, r²SCAN DFPT Γ-point phonons, permittivity and Born charges with their ground state (16 atoms, 75 k-points, further k-points of its own for the field's response): 20 s on 16 vCPUs (AMD EPYC).", "pydefect, finite-size charge corrections, 12 runs: 2 to 3 s each on 4 vCPUs, summing to 29 s.", "Its runs, timed or not, include those on the perfect crystal, and any on an element, but not those behind its hull of competing phases."]}}